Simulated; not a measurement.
{"formula": "Gd3Mg3CuIn2", "space_group": "P-62m", "property": "orbital make-up of the electronic states", "method": {"name": "r²SCAN, with Löwdin's projections of the states", "program": "our DFT code", "known_error": "In our tests on 61 crystals, our DFT code and VASP agreed within 0.05 eV on a centre and 1 point on a share nine times in ten, but another choice of orbitals often changes a share by 10 to 60% of itself, and typically moves a centre by 0.1 eV, or by 0.3 for an early metal's d and 0.7 for a metal's p."}, "notes": ["Our DFT code projects the states on free atoms' orbitals, made orthogonal by Löwdin's method, and our own script averages over energy, so counts and shares are approximate.", "A shell's centre is the mean energy of the middle 80% of its filled states, over all its element's atoms, and its marks are the means around their 10% and 90% points. Its count includes its share of the bonds, so a formally empty shell has one too.", "r²SCAN puts Gd's filled 4f states about 3 eV too high, and its empty ones too low.", "Energies are from the Fermi level, and states are counted down to −12 eV, or −17 for Gd 5d, In 5s and In 5p. A shell may have gaps between its marks, so its centre is a mean and needn't be a level. Weight in a distant band can pull a mark far out, and the centre too.", "Densities of states are of both spins, and are converged to about 5%, except beside narrow peaks and in dips. Those at the Fermi level are averaged over about 0.1 eV, so beside a steep edge they take in its tail.", "The rest of the states lies in shells that aren't named, such as most elements' outer s, or in no orbital, as between the atoms. Most metals' empty p shells aren't projected on, so their neighbours' counts and shares take in part of that weight.", "The d shell of Gd is wide enough to take in part of the neighbours' states, so its weight in the filled states and at the Fermi level can be too high.", "These states are calculated without spin–orbit coupling, which would split Gd 4f and In 5p.", "The remaining notes are on the crystal's structure and ground state.", "r²SCAN can choose the wrong magnetic order in a metal."], "values": {"filled_shells": {"Gd 5d": {"electrons_per_atom": 2.3, "centre_eV": -1.42, "lower_mark_eV": -4.6, "upper_mark_eV": -0.2}, "Gd 4f": {"electrons_per_atom": 7.0, "centre_eV": -5.52, "lower_mark_eV": -5.6, "upper_mark_eV": -5.5}, "Cu 3d": {"electrons_per_atom": 9.8, "centre_eV": -2.9, "lower_mark_eV": -3.2, "upper_mark_eV": -2.6}, "In 5s": {"electrons_per_atom": 1.3, "centre_eV": -5.56, "lower_mark_eV": -6.7, "upper_mark_eV": -2.9}, "In 5p": {"electrons_per_atom": 2.9, "centre_eV": -1.5, "lower_mark_eV": -3.7, "upper_mark_eV": -0.3}}, "states_at_the_fermi_level_per_eV_per_atom": 0.47, "mean_states_per_eV_per_atom_in_ranges_from_the_fermi_level": {"−1.5 to 0 eV": 0.71, "−0.3 to 0 eV": 0.72, "0 to 0.3 eV": 0.39, "0 to 1.5 eV": 0.6}, "shares_at_the_fermi_level_percent": {"Gd 5d": 55, "In 5p": 22, "Gd 4f": 2, "Cu 3d": 1, "In 5s": 1, "the rest": 20}, "states_at_the_fermi_level_per_eV_per_atom_of_its_element": {"Gd 5d": 0.77, "Gd 4f": 0.025, "Cu 3d": 0.035, "In 5s": 0.013, "In 5p": 0.46}}, "structure": {"cell": {"a": 7.509, "c": 4.532}, "sites": [["Gd", "3f", 0.4046, 0, 0], ["Mg", "3g", 0.7669, 0, 0.5], ["Cu", "1a", 0, 0, 0], ["In", "2d", "1/3", "2/3", 0.5]], "relaxed_in": "r²SCAN", "starting_structure": "a calculated one from the Open Quantum Materials Database"}, "ground_state": {"method": "r²SCAN", "program": "our DFT code", "energy_above_hull_meV_per_atom": 4, "magnetic_order": "antiferromagnetic"}, "notes_on_the_results": {"notes": ["Within 1.5 eV of the Fermi level the density of states, per eV and atom and averaged over about 0.1 eV, is highest (3.57) at the upper end of that range. Within 1.5 eV of the Fermi level it is lowest (0.37) at +0.15 eV."]}, "run_times": {"this_property": ["Our DFT code, r²SCAN single point with density of states (18 atoms, 6×6×6 k-mesh, 12×12×12 k-mesh for the density of states, spin-polarised): 11 min on 16 vCPUs (Intel Xeon)."]}}